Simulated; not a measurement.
{"material": "amorphous Zr₀.₇Ta₀.₃O₂.₁₅ on Si₃Ge", "family": "amorphous insulators on silicon, germanium and other cubic channels", "design": {"channel": "Si3Ge", "host": "Zr", "guest": "Ta", "share": 0.3, "nitrogen": 0}, "what": "one cell of amorphous Zr₀.₇Ta₀.₃O₂.₁₅", "formula": "Ta10Zr23O71", "method": "Quenched from the melt with the learned potential PET-MAD, which also gave the vibrations, and relaxed with its cell in r²SCAN (our DFT code). The gap with vibrations is from one snapshot, so its difference from the gap at rest is noisy. A gap is at Γ. It passes over one filled level for every 20 anions, and up to as many empty ones that are spread over fewer than ten atoms. The optical permittivity is from r²SCAN in VASP.", "check_against_measurements": {"summary": "This method failed its check, against internal photoemission from one group on 12 channels and photoemission from seven groups on silicon. Between channels, a change in the insulator's conduction edge over the channel's valence edge was 0.68 eV off (root mean square), where 0.5 was allowed and predicting no change gives 0.70. A change of insulator was 0.69 eV off for electrons, against 0.64, and 0.87 for holes, against 0.92. Without silica, both were about twice as far off as predicting no change. Against internal photoemission, the conduction edges of insulators other than silica lay 0.5 eV too low on silicon, on average, and 0.5 eV too high on germanium. Barriers for holes were 0.7 eV too high on average, and Al₂O₃'s and HfO₂'s on silicon 0.9 to 2.3 eV too high. Nine of the alloy channels weren't compared, SiGe among them. The channel's gap, which the barrier for electrons subtracts, is unchecked, as are the density, the permittivity and the bonds.", "properties": {}}, "caveats": ["By our own rule, a cell is partly crystallised if its cations' strongest Bragg peak is over half a perfect crystal's. Glassy ones have 0.15 to 0.4 of it, and some lie between.", "The hybrid's gaps of these glasses can miss those of real films by about 2 eV either way. Silica's is 9.9 eV against a measured 8.9 (Afanas'ev and Stesmans, 2000)."], "quench_ps": 13.8, "partly_crystallised": false, "density_g_cm3": 5.603, "optical_permittivity_zz": 4.064, "gap_ev": {"r2scan": 4.185, "hse06": 5.271, "dielectric_dependent_pbe0": 6.001, "dielectric_dependent_pbe0_with_vibrations": 5.744}, "cations": {"Ta": {"anions_around": 5.4, "median_bond_angstrom": 1.92}, "Zr": {"anions_around": 6.391, "median_bond_angstrom": 2.13}}, "largest_force_left_ev_angstrom": 0.037, "structure_from_learned_potential": {"lattice_angstrom": [[11.469, 0.0, 0.0], [0.0, 11.469, 0.0], [0.0, 0.0, 11.469]], "sites_fractional": [["O", 0.3765, 0.2863, 0.5753], ["Ta", 0.6416, 0.4152, 0.2732], ["Zr", 0.6396, 0.5617, 0.5537], ["O", 0.968, 0.4635, 0.7431], ["Ta", 0.373, 0.6968, 0.4167], ["O", 0.7316, 0.2937, 0.3666], ["O", 0.4356, 0.9938, 0.8433], ["Ta", 0.2901, 0.9324, 0.8001], ["O", 0.35, 0.5938, 0.7125], ["O", 0.1485, 0.0363, 0.4725], ["Zr", 0.1179, 0.8813, 0.5698], ["O", 0.25, 0.2795, 0.3058], ["O", 0.8716, 0.1433, 0.2012], ["O", 0.7492, 0.7001, 0.5613], ["O", 0.1168, 0.5617, 0.2741], ["Zr", 0.1961, 0.6563, 0.7733], ["O", 0.4913, 0.2834, 0.7924], ["O", 0.9299, 0.2389, 0.9989], ["Zr", 0.1113, 0.1475, 0.9309], ["O", 0.4522, 0.1493, 0.0535], ["O", 0.9457, 0.4732, 0.9935], ["Zr", 0.977, 0.2884, 0.1777], ["O", 0.4227, 0.4807, 0.9003], ["O", 0.906, 0.8264, 0.3376], ["O", 0.1304, 0.2283, 0.5934], ["O", 0.5658, 0.5458, 0.7209], ["O", 0.7042, 0.5173, 0.385], ["O", 0.1398, 0.6088, 0.9249], ["O", 0.9307, 0.582, 0.4492], ["O", 0.6951, 0.1379, 0.9758], ["Zr", 0.7378, 0.2941, 0.6445], ["Zr", 0.5172, 0.2435, 0.466], ["Zr", 0.4727, 0.6545, 0.8295], ["O", 0.6607, 0.3074, 0.14], ["O", 0.4833, 0.6672, 0.01], ["O", 0.5713, 0.5212, 0.1551], ["O", 0.7257, 0.7369, 0.0376], ["Zr", 0.9047, 0.6233, 0.634], ["O", 0.8789, 0.4181, 0.2414], ["Zr", 0.4283, 0.4141, 0.699], ["O", 0.8944, 0.276, 0.56], ["O", 0.4081, 0.8544, 0.4179], ["O", 0.5024, 0.383, 0.3445], ["O", 0.7108, 0.7289, 0.2604], ["O", 0.7675, 0.3591, 0.8172], ["Zr", 0.5673, 0.7274, 0.162], ["Ta", 0.0953, 0.3784, 0.6609], ["O", 0.965, 0.0433, 0.896], ["O", 0.9952, 0.2603, 0.356], ["Zr", 0.0829, 0.5554, 0.0816], ["Ta", 0.8559, 0.7761, 0.1928], ["O", 0.785, 0.9338, 0.8835], ["Zr", 0.0061, 0.1449, 0.4877], ["Zr", 0.8456, 0.0631, 0.0399], ["O", 0.0721, 0.4276, 0.5018], ["Zr", 0.2828, 0.1939, 0.1545], ["O", 0.2854, 0.9484, 0.6304], ["O", 0.7898, 0.916, 0.6489], ["Zr", 0.8868, 0.4091, 0.4197], ["O", 0.7952, 0.4711, 0.5935], ["O", 0.237, 0.4112, 0.7211], ["O", 0.667, 0.9514, 0.3984], ["O", 0.9702, 0.7841, 0.5591], ["O", 0.6967, 0.0342, 0.1707], ["Zr", 0.4026, 0.1651, 0.8763], ["Ta", 0.606, 0.1586, 0.1083], ["O", 0.5627, 0.1497, 0.2972], ["O", 0.6076, 0.7667, 0.8099], ["Ta", 0.9154, 0.3654, 0.878], ["O", 0.1972, 0.9908, 0.9196], ["O", 0.8733, 0.0374, 0.4453], ["Zr", 0.1058, 0.6031, 0.444], ["Ta", 0.7492, 0.7766, 0.8817], ["O", 0.3363, 0.7746, 0.8382], ["Ta", 0.4236, 0.5073, 0.0601], ["Zr", 0.7446, 0.1055, 0.3397], ["Zr", 0.7967, 0.8603, 0.4803], ["O", 0.2066, 0.7521, 0.4683], ["O", 0.4292, 0.6646, 0.2691], ["O", 0.2825, 0.5404, 0.4215], ["O", 0.8565, 0.6883, 0.7968], ["Zr", 0.468, 0.986, 0.3209], ["O", 0.491, 0.6445, 0.5111], ["O", 0.3818, 0.3665, 0.1391], ["Zr", 0.2594, 0.4442, 0.2678], ["O", 0.6571, 0.1718, 0.5396], ["O", 0.5792, 0.3827, 0.5794], ["O", 0.2792, 0.5624, 0.1118], ["O", 0.4185, 0.0938, 0.4699], ["Ta", 0.8749, 0.0138, 0.7483], ["O", 0.0927, 0.604, 0.6371], ["O", 0.8881, 0.9066, 0.1029], ["O", 0.0473, 0.2753, 0.8078], ["O", 0.3362, 0.054, 0.2345], ["O", 0.0084, 0.0194, 0.6498], ["O", 0.9637, 0.6713, 0.1358], ["O", 0.1247, 0.3884, 0.1384], ["Zr", 0.28, 0.1245, 0.5749], ["O", 0.1439, 0.8229, 0.7376], ["O", 0.8014, 0.1511, 0.7351], ["O", 0.5117, 0.8821, 0.1851], ["O", 0.2666, 0.2315, 0.9659], ["O", 0.1121, 0.1516, 0.1087], ["O", 0.2736, 0.1266, 0.7566]]}, "structure_after_r2scan": {"lattice_angstrom": [[11.459, 0.174, 0.151], [0.174, 11.661, 0.12], [0.151, 0.12, 11.192]], "sites_fractional": [["O", 0.3805, 0.2874, 0.5728], ["Ta", 0.6569, 0.4202, 0.2658], ["Zr", 0.6413, 0.5653, 0.5516], ["O", 0.9702, 0.4612, 0.7476], ["Ta", 0.3716, 0.6991, 0.41], ["O", 0.7242, 0.2889, 0.3709], ["O", 0.4372, 0.9877, 0.8413], ["Ta", 0.292, 0.9348, 0.795], ["O", 0.3457, 0.5913, 0.7138], ["O", 0.1489, 0.042, 0.4639], ["Zr", 0.1175, 0.888, 0.5649], ["O", 0.2601, 0.274, 0.3211], ["O", 0.8737, 0.1457, 0.2082], ["O", 0.7486, 0.7021, 0.5629], ["O", 0.1091, 0.5598, 0.2762], ["Zr", 0.1927, 0.6647, 0.7727], ["O", 0.496, 0.279, 0.79], ["O", 0.9307, 0.2285, 0.9988], ["Zr", 0.114, 0.1439, 0.9367], ["O", 0.455, 0.1511, 0.0516], ["O", 0.953, 0.4495, 0.0115], ["Zr", 0.9706, 0.2923, 0.1719], ["O", 0.4254, 0.4754, 0.9009], ["O", 0.8926, 0.8133, 0.3383], ["O", 0.1293, 0.2285, 0.5878], ["O", 0.5659, 0.5426, 0.7205], ["O", 0.7133, 0.5147, 0.3882], ["O", 0.1346, 0.6072, 0.9249], ["O", 0.9303, 0.5835, 0.4529], ["O", 0.6987, 0.1423, 0.9766], ["Zr", 0.7323, 0.2944, 0.6504], ["Zr", 0.5241, 0.2496, 0.4625], ["Zr", 0.4708, 0.6548, 0.8234], ["O", 0.66, 0.3116, 0.1333], ["O", 0.4713, 0.6639, 0.0046], ["O", 0.5741, 0.523, 0.149], ["O", 0.7126, 0.7503, 0.0145], ["Zr", 0.9029, 0.6182, 0.6393], ["O", 0.8571, 0.4154, 0.2403], ["Zr", 0.4291, 0.4132, 0.6993], ["O", 0.8921, 0.2796, 0.5623], ["O", 0.4123, 0.8523, 0.4192], ["O", 0.5148, 0.3898, 0.3407], ["O", 0.7025, 0.7165, 0.2464], ["O", 0.7686, 0.3568, 0.825], ["Zr", 0.5637, 0.7324, 0.1445], ["Ta", 0.0996, 0.3741, 0.6609], ["O", 0.9698, 0.0402, 0.8972], ["O", 0.9949, 0.2711, 0.3545], ["Zr", 0.0831, 0.5498, 0.0866], ["Ta", 0.8482, 0.7703, 0.189], ["O", 0.7821, 0.9446, 0.896], ["Zr", 0.0057, 0.1484, 0.4844], ["Zr", 0.8438, 0.0603, 0.046], ["O", 0.0751, 0.4328, 0.5024], ["Zr", 0.2851, 0.1937, 0.161], ["O", 0.2834, 0.9521, 0.6222], ["O", 0.7936, 0.899, 0.6787], ["Zr", 0.8864, 0.4151, 0.4246], ["O", 0.7954, 0.4725, 0.6008], ["O", 0.2399, 0.4052, 0.7183], ["O", 0.6708, 0.9519, 0.4059], ["O", 0.9732, 0.7872, 0.5546], ["O", 0.6999, 0.0385, 0.1742], ["Zr", 0.408, 0.1582, 0.8717], ["Ta", 0.6051, 0.1657, 0.1113], ["O", 0.5645, 0.1519, 0.2955], ["O", 0.5953, 0.7721, 0.7912], ["Ta", 0.9164, 0.3604, 0.8815], ["O", 0.1973, 0.9888, 0.9205], ["O", 0.876, 0.0371, 0.4502], ["Zr", 0.1041, 0.6121, 0.4456], ["Ta", 0.7392, 0.7951, 0.8548], ["O", 0.3339, 0.7763, 0.8293], ["Ta", 0.4252, 0.503, 0.0626], ["Zr", 0.7462, 0.1069, 0.3447], ["Zr", 0.8019, 0.8613, 0.4919], ["O", 0.2058, 0.7571, 0.4619], ["O", 0.4238, 0.6746, 0.2566], ["O", 0.2802, 0.5472, 0.4192], ["O", 0.8521, 0.6891, 0.7975], ["Zr", 0.4783, 0.9829, 0.3253], ["O", 0.4891, 0.6385, 0.5034], ["O", 0.3824, 0.3628, 0.1429], ["Zr", 0.2549, 0.4374, 0.2763], ["O", 0.6561, 0.1728, 0.5499], ["O", 0.5809, 0.3861, 0.578], ["O", 0.2759, 0.5549, 0.117], ["O", 0.4305, 0.0949, 0.4719], ["Ta", 0.8777, 0.0157, 0.7572], ["O", 0.0901, 0.6092, 0.6406], ["O", 0.8874, 0.9033, 0.1067], ["O", 0.049, 0.271, 0.8085], ["O", 0.3434, 0.0551, 0.2402], ["O", 0.0056, 0.021, 0.6453], ["O", 0.9544, 0.6628, 0.1305], ["O", 0.1262, 0.382, 0.1533], ["Zr", 0.284, 0.1273, 0.5645], ["O", 0.1407, 0.8309, 0.7359], ["O", 0.7997, 0.1495, 0.7381], ["O", 0.5191, 0.8871, 0.18], ["O", 0.2672, 0.224, 0.964], ["O", 0.114, 0.1537, 0.1172], ["O", 0.2795, 0.1245, 0.7509]]}, "run_times": ["r²SCAN and HSE06 on the channel's crystal in our DFT code (8 atoms): 120 s on 16 vCPUs (Intel Xeon).", "melt, quench and vibrations of the glass with PET-MAD, 6 runs (104 atoms): 2,234 to 3,612 s each on 4 vCPUs (AMD EPYC).", "r²SCAN relaxation of the glass in our DFT code, 6 runs (104 atoms): 154 to 640 s each on 16 vCPUs (AMD EPYC, Intel Xeon).", "levels of the glass in our DFT code, once with HSE06 and twice with dielectric-dependent PBE0, 6 runs (104 atoms): 223 to 588 s each on 16 vCPUs (AMD EPYC, Intel Xeon).", "melt and quench of the insulator on the channel with PET-MAD, 10 runs (211 atoms): 660 to 1,141 s each on 16 vCPUs (AMD EPYC, Intel Xeon).", "r²SCAN relaxation of the stack in our DFT code, 10 runs (211 atoms): 143 to 467 s each on 16 vCPUs (Intel Xeon)."]}